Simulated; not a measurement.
{"formula": "SrCaAg2", "space_group": "Pmma", "property": "orbital make-up of the electronic states", "method": {"name": "r²SCAN, with Löwdin's projections of the states", "program": "our DFT code", "known_error": "In our tests on 61 crystals, our DFT code and VASP agreed within 0.05 eV on a centre and 1 point on a share nine times in ten, but another choice of orbitals often changes a share by 10 to 60% of itself, and typically moves a centre by 0.1 eV, or by 0.3 for an early metal's d and 0.7 for a metal's p."}, "notes": ["Our DFT code projects the states on free atoms' orbitals, made orthogonal by Löwdin's method, and our own script averages over energy, so counts and shares are approximate.", "A shell's centre is the mean energy of the middle 80% of its filled states, over all its element's atoms, and its marks are the means around their 10% and 90% points. Its count includes its share of the bonds, so a formally empty shell has one too.", "Energies are from the Fermi level, and states are counted down to −12 eV. A shell may have gaps between its marks, so its centre is a mean and needn't be a level. Weight in a distant band can pull a mark far out, and the centre too.", "Densities of states are of both spins, and are converged to about 5%, except beside narrow peaks and in dips. Those at the Fermi level are averaged over about 0.1 eV, so beside a steep edge they take in its tail.", "The empty d shells of Sr and Ca are projected on for the shares, and not for the counts.", "The d shells of Sr and Ca are wide enough to take in part of the neighbours' states, so their weight at the Fermi level can be too high."], "caution": "Some of these results are doubtful; see the notes after them.", "structure": {"cell": {"a": 4.698, "b": 4.27, "c": 11.67}, "sites": [["Sr", "2e", 0.25, 0, 0.1491], ["Ca", "2f", 0.25, 0.5, 0.6316], ["Ag", "2e", 0.25, 0, 0.4319], ["Ag", "2f", 0.25, 0.5, 0.9274]], "relaxed_in": "r²SCAN", "starting_structure": "a calculated one, made by putting other elements into a structure from the Materials Project or the Crystallography Open Database and relaxing it with the learned potential PET-OMat"}, "values": {"filled_shells": {"Ag 4d": {"electrons_per_atom": 9.9, "centre_eV": -5.08, "lower_mark_eV": -5.6, "upper_mark_eV": -4.5}}, "states_at_the_fermi_level_per_eV_per_atom": 0.62, "mean_states_per_eV_per_atom_in_ranges_from_the_fermi_level": {"−1.5 to 0 eV": 0.35, "−0.3 to 0 eV": 0.51, "0 to 0.3 eV": 0.61, "0 to 1.5 eV": 0.8}, "shares_at_the_fermi_level_percent": {"Sr 4d": 33, "Ca 3d": 21, "Ag 4d": 2, "the rest": 44}, "states_at_the_fermi_level_per_eV_per_atom_of_its_element": {"Sr 4d": 0.83, "Ca 3d": 0.52, "Ag 4d": 0.029}}, "ground_state": {"method": "r²SCAN", "program": "our DFT code", "energy_above_hull_meV_per_atom": 9, "magnetic_order": "none"}, "notes_on_the_results": {"notes": ["Within 1.5 eV of the Fermi level the density of states, per eV and atom and averaged over about 0.1 eV, is highest (1.12) at the upper end of that range. Within 1.5 eV of the Fermi level it is lowest (0.19) at −1.15 eV.", "The rest of the states lies in shells that aren't named, such as most elements' outer s, or in no orbital, as between the atoms. At the Fermi level it is so large that the named shells are a poor description. Most metals' empty p shells aren't projected on, so their neighbours' counts and shares take in part of that weight."]}, "run_times": {"this_property": ["Our DFT code, r²SCAN single point with density of states, 2 runs (8 atoms, 192 k-points, 1,260-point k-mesh for the density of states): 17 to 24 s each on 16 vCPUs (AMD EPYC).", "Of these, the runs added for the analysis of the shells (methods run: r²SCAN) used 4.5 vCPU-minutes.", "Of these, the runs added for the analysis of the Fermi level (methods run: r²SCAN) used 6.4 vCPU-minutes.", "A calculation may also rest on runs that weren't added for it."]}}